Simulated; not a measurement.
{"formula": "ScVTe2O8", "space_group": "P2_1/c", "property": "point defect", "of": {"defect": "O vacancy", "site": ["O", "4e", 0.2426, 0.5656, 0.8614]}, "method": {"name": "r²SCAN+rVV10 supercell at one k-point, searched from several starting structures in PBEsol, corrected for its size, and set against HSE06's band edges", "program": "VASP 6.6.1, with our DFT code for the band edges and the permittivity, and pydefect 0.10.1 for the correction", "known_error": "Seven anion vacancies' levels were 0.6 eV from measured ones on average; formation energies were 0.5 eV off for Schottky and Frenkel pairs, nearly all in halides, and a like calculation of neutral oxygen vacancies was 0.8 eV off."}, "notes": ["The remaining notes are on the crystal's structure and ground state.", "In our tests on thirteen oxides of pentavalent V, the gap in r²SCAN was from 13% narrower than the measured one to 30% wider, and more often wider."], "caution": "Some of these results are doubtful; see the notes after them.", "structure": {"cell": {"a": 7.786, "b": 5.072, "c": 17.851, "beta": 112.03}, "sites": [["Sc", "4e", 0.0205, 0.2278, 0.1745], ["V", "4e", 0.2891, 0.2091, 0.4273], ["Te", "4e", 0.2059, 0.6551, 0.0663], ["Te", "4e", 0.3505, 0.7389, 0.2798], ["O", "4e", 0.0309, 0.0986, 0.5708], ["O", "4e", 0.1043, 0.0877, 0.904], ["O", "4e", 0.1152, 0.5641, 0.2521], ["O", "4e", 0.2426, 0.5656, 0.8614], ["O", "4e", 0.2621, 0.0359, 0.2156], ["O", "4e", 0.3424, 0.0926, 0.5295], ["O", "4e", 0.3633, 0.5705, 0.1763], ["O", "4e", 0.46, 0.1262, 0.919]], "relaxed_in": "r²SCAN+rVV10", "starting_structure": "a calculated one from the Materials Project"}, "values": {"host_band_gap_eV": 4.0, "stable_charges": null, "transition_levels": [{"charges": "+2/+1", "above_valence_band_eV": 2.55, "below_conduction_band_eV": 1.44}, {"charges": "+1/0", "above_valence_band_eV": null, "below_conduction_band_eV": null}], "formation_energy_with_fermi_level_at_valence_band_top_eV": {"+2": -3.47, "+1": -0.92, "0": null}, "formation_energy_with_fermi_level_in_mid_gap_eV": 0.52, "growth_for_these_energies": {"favours_the_defect": "most", "chemical_potentials_from_elements_at_0_K_eV": {"O": -1.7}, "in_equilibrium_with": ["elemental Te", "solid ScVO₄ from the Materials Project"]}, "opposite_growth": {"chemical_potentials_from_elements_at_0_K_eV": {"O": -1.1}, "in_equilibrium_with": ["O₂ gas at 1000 K and 1 bar"], "adds_to_formation_energy_eV": 0.6}, "unpaired_electrons": {"+2": 0, "+1": 1}, "capture_of_a_carrier": {"charge_before": 1, "captures": "hole", "zero_phonon_line_eV": 2.55, "relaxation_energy_eV": 1.32, "mean_phonon_energy_meV": 67, "huang_rhys_factor": null, "classical_barrier_to_nonradiative_capture_eV": 0.29, "emission_peak_if_radiative_eV": 1.23, "emission_width_at_300_K_eV": 0.76}}, "ground_state": {"method": "r²SCAN+rVV10", "program": "our DFT code", "energy_above_hull_meV_per_atom": 0, "magnetic_order": "none"}, "notes_on_the_results": {"notes": ["Charges from +2 to −2 were calculated, in a supercell of 96 atoms whose images lie 9.3 Å apart. There, at one mean-value k-point, away from Γ, VASP relaxed eleven defect structures with PBEsol, and then, with r²SCAN+rVV10, the best at each charge that the defect held. A relaxation stops, often at its first step in the second functional, once it is predicted to gain under 4 meV more in the first or 8 meV in the second, and that gain is counted. One that runs out of steps may have up to 50 meV left. The size correction (after Kumagai and Oba) uses a static permittivity of 14 to 26 by axis. Of three sites it is on the one that is lowest at a charge of +2, by 0.32 and 0.74 eV in PBEsol. Its other charges were started only there, and on another site its levels may differ. Of the eight sites that O has, only three were calculated.", "Aligned by the mean electrostatic potential, HSE06's valence-band top lies 0.52 eV below r²SCAN+rVV10's, and its conduction-band bottom 0.50 eV above r²SCAN+rVV10's, whose gap is 2.97 eV with the supercell's settings. These values leave out spin–orbit coupling, which hardly changes the ground state's gap. Unless it is said below, a deep level stays put while those edges move, so its depth changes by that edge's shift.", "The level (+1/0) isn't given: a further electron may well be held like the one before it, but this method can't show how deeply.", "At a charge of +2, one O atom nearby moves 2.7 Å, into the empty site (so that the vacancy is then on that atom's site), and then has 1 V at 1.72 Å and 1 Sc at 2.25 Å. At a charge of +1, with one unpaired electron and 87% of the atoms' spin on one V, one O atom nearby moves 2.8 Å, into the empty site (so that the vacancy is then on that atom's site), and then has 1 V at 1.82 Å, 1 Te at 2.07 Å and 1 Sc at 2.18 Å. At a charge of −1, with one unpaired electron and 82% of the atoms' spin on one V, its nearest V (at first 1.77 Å away) moves about 0.1 Å inwards.", "At a charge of +1 the defect can capture a hole from the valence-band top, which frees 2.55 eV. The atoms then move, by 5.3 amu^½ Å in mass-weighted distance, and give 1.32 eV to phonons, so the emission peaks at 1.23 eV. Of that relaxation, 0.28 eV is the correction for the cell's size, mostly for the ions' polarisation beyond it. The motion and its forces are only those within the cell. By the forces that set off that motion, the phonons' mean energy is 67 meV, and so the Huang–Rhys factor is 20. That makes the band 0.70 eV wide at half its height in the cold, and 0.76 eV at 300 K. The two states' parabolas cross 0.29 eV up, which is the classical barrier to capture without light. Any error in HSE06's gap passes into these energies. Stiff modes rule the phonons' mean energy, and far softer ones the atoms' motion, so that Huang–Rhys factor can't be trusted. The hole is taken from its band's edge, though by this method it first traps itself in this crystal, by 0.57 eV, which would lower the zero-phonon line by as much. In our tests in GaN, this method's emission peaks were 0.15 to 0.9 eV too low.", "These further numbers aren't settled. By r²SCAN+rVV10's own states, at +2, +1, 0, −1 and −2, (+1/0) lies 0.05 eV inside the conduction band.", "At a charge of −1, but for the move of the conduction-band bottom to HSE06's, electrons are bound hardly more deeply than in the perfect crystal, if at all, and may lie on the host. So that charge isn't counted. Whether a charge more negative than 0 is stable isn't known, since that turns on an energy that this method can't give.", "These numbers aren't settled, and are only for information. The charges that came out stable are +2, +1 and −1. With the Fermi level at the valence-band top, the formation energy came out at 2.98 eV or less at a charge of 0, 6.12 eV at −1 and 10.24 eV at −2. A bound isn't a run's energy, but that of the next charge with a weakly bound carrier added. Counted from the valence-band top, the runs put the level (+1/−1) at 3.52 eV.", "O₂ is taken as no richer than at 1000 K and 1 bar, and all else is at 0 K. With the Fermi level less than 1.74 eV above the valence-band top its energy is below zero, so it would form until it had pushed the Fermi level back.", "At a charge of +2 and +1 the vacancy has moved from the site that is named to a neighbouring one, which may be of another kind. Only the nearest neighbours are listed, so longer bonds may be left out. In such a compound of V, HSE06's gap may be too wide as well as too narrow, and the levels' depths err with it. The edges' error also passes into the formation energies of charged states, and of those with a shallow or localised carrier."]}, "run_times": {"this_property": ["Our DFT code, r²SCAN single point, 2 runs (48 atoms): 14 s (18 k-points) and 27 s (70 k-points) on 16 vCPUs (AMD EPYC).", "Our DFT code, r²SCAN single point with band energies, 3 runs (48 atoms, 18 k-points): from 30 s (bands at 42 k-points) to 32 s (bands at 33 k-points) on 16 vCPUs (AMD EPYC), summing to 92 s.", "Our DFT code, HSE06 single point with band energies (48 atoms, 8 k-points, bands at 4 k-points): 4.1 min on 16 vCPUs (AMD EPYC).", "Our DFT code, r²SCAN single point with band energies (48 atoms, 32 k-points, bands at 4 k-points): 28 s on 16 vCPUs (Intel Xeon).", "Our DFT code, r²SCAN DFPT Γ-point phonons, permittivity and Born charges with their ground state (48 atoms, 18 k-points, further k-points of its own for the field's response): 5.2 min on 16 vCPUs (Intel Xeon).", "pydefect, finite-size charge corrections, 15 runs: 2 to 5 s each on 4 vCPUs, summing to 41 s.", "Its runs, timed or not, include those on the perfect crystal, and any on an element, but not those behind its hull of competing phases."]}}